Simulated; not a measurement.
{"formula": "Th3PbC2", "space_group": "P6_3/mmc", "property": "relaxed structure and formation energy", "method": {"name": "r²SCAN", "program": "our DFT code", "known_error": "On alloys and other crystals with few anions or none in our tests, it missed measured formation enthalpies by 0.05 eV per atom and volumes by 1.5% on average. Its competing phases and elements may have used any of our builds. Put on one zero, their energies agreed within 0.13 meV per atom in nine of ten, but about one magnetic run in fifty ended in another state."}, "notes": ["A learned potential took the relaxation's first steps, and DFT finished it. No distortion of lower symmetry was looked for, except any that an order of spins or orbitals brings, so the crystal may be unstable against one.", "The values with spin–orbit coupling rest on a further run, with no atom moved. All the others leave it out. In our tests on ThN and ThTe, the coupling raised the formation energy by 0.01 eV per atom in our DFT code, but by 0.06 and 0.03 in VASP.", "The hull is built from a list of measured and predicted phases of these elements, in the same method. Most of those were relaxed by a learned potential and then loosely by DFT, which in a few left the potential's cell as it was.", "In our tests the cohesive energies of Th to Cm missed by up to 1 eV per atom.", "Without spin–orbit coupling, which lowers free atoms of Tl, Pb, Bi and Po, the cohesive energy is too high.", "The states at the Fermi level are averaged over about 0.1 eV.", "A label such as Th1 counts that element's sites, in the structure's order.", "The formation energy is relative to fcc Th, fcc Pb and graphite.", "Our list of phases has no other structure of this formula, so none was compared.", "Thorium has no stable isotope, so this crystal is radioactive."], "values": {"formation_energy_eV_per_atom": -0.497, "energy_above_hull_meV_per_atom": 0, "cohesive_energy_eV_per_atom": 6.48, "band_gap_eV": 0.0, "states_at_fermi_level_per_eV_per_atom": 0.46, "unenhanced_sommerfeld_coefficient_mJ_per_K2_per_mol_of_atoms": 1.08, "density_g_per_cm3": 10.82, "volume_Å3_per_atom": 23.72, "magnetic_order": "none", "formation_energy_with_spin_orbit_eV_per_atom": -0.518, "band_gap_with_spin_orbit_eV": 0.0, "states_at_fermi_level_with_spin_orbit_per_eV_per_atom": 0.46, "dimensions_of_bonding": 3, "is_polar": false, "nearest_neighbours_Å": {"Th–C": 2.54, "Th–Pb": 3.52}, "neighbours": {"Th1": "6 C at 2.76 Å and 12 Th (6 at 3.68 and 6 at 3.79 Å) [ThC₆ octahedron, angles 87 to 93°]", "Th2": "3 C at 2.54 Å, 3 Pb at 3.52 Å and 9 Th (3 at 3.68 and 6 at 3.79 Å)", "Pb": "6 Th at 3.52 Å and 6 Pb at 3.79 Å [anticuboctahedron]", "C": "6 Th (3 at 2.54 and 3 at 2.76 Å) [CTh₆ octahedron, angles 87 to 97°]"}, "lowest_mixture_of_other_formulas": [{"formula": "Th4PbC3", "space_group": "P6_3/mmc", "share_of_atoms": 0.741, "formation_energy_eV_per_atom": -0.48, "structure_is_by_analogy": true}, {"formula": "Th5Pb3C", "space_group": "P6_3/mcm", "share_of_atoms": 0.167, "formation_energy_eV_per_atom": -0.542, "structure_is_from": "Alexandria"}, {"formula": "Th2PbC2", "space_group": "C2/c", "share_of_atoms": 0.093, "formation_energy_eV_per_atom": -0.474, "structure_is_by_analogy": true}], "energy_above_that_mixture_meV_per_atom": -8}, "structure": {"cell": {"a": 3.792, "c": 22.85}, "sites": [["Th", "2a", 0, 0, 0], ["Th", "4f", "1/3", "2/3", 0.1294], ["Pb", "2b", 0, 0, 0.25], ["C", "4f", "1/3", "2/3", 0.5733]], "relaxed_in": "r²SCAN", "before_relaxation": {"source": "a calculated one from the Open Quantum Materials Database", "space_group": "P6_3/mmc", "cell": {"a": 3.777, "c": 23.011}, "sites": [["Th", "2a", 0, 0, 0], ["Th", "4f", "1/3", "2/3", 0.1285], ["Pb", "2b", 0, 0, 0.25], ["C", "4f", "1/3", "2/3", 0.5723]]}}, "notes_on_the_results": {"notes": ["Through its 6 C, Th1 shares edges with 12 Th, and corners with 6 Th (Th–C–Th 173°). Through its 3 C, Th2 shares edges with 3 Th, and corners with 9 Th (Th–C–Th 97 to 173°). That count leaves out Pb.", "The relaxed crystal is itself among the listed phases, one from OQMD.", "No lower state came from starting with parallel spins."]}, "run_times": {"relaxation_and_ground_state": ["The learned potential PET-MAD, first guess at the structure, which DFT may not use (12 atoms): 12 s on 4 vCPUs (AMD EPYC).", "Our DFT code, r²SCAN single point, 3 runs (12 atoms): from 11 s (162 k-points, light settings) to 26 s (162 k-points, spin-polarised, light settings) on 4 vCPUs, summing to 49 s.", "Our DFT code, r²SCAN single point, 2 runs (12 atoms): 11 s (162 k-points, spin-polarised, light settings) and 17 s (507 k-points) on 16 vCPUs.", "Our DFT code, r²SCAN relaxation (12 atoms, 200 k-points, 5 steps): 32 s on 4 vCPUs (Intel Xeon).", "Our DFT code, r²SCAN single point with band energies (12 atoms, 242 k-points, bands at 90 k-points): 8 s on 16 vCPUs (AMD EPYC).", "Our DFT code, r²SCAN single point with density of states (12 atoms, 128 k-points, 1,024-point k-mesh for the density of states): 53 s on 4 vCPUs (Intel Xeon Platinum 8259CL).", "Our DFT code, r²SCAN+SOC single point with density of states (12 atoms, 128 k-points, 1,024-point k-mesh for the density of states): 1.8 min on 4 vCPUs (Intel Xeon 6975P-C).", "Together these used 27 vCPU-minutes."]}}